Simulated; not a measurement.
{"formula": "MgC2", "space_group": "P4_2/mnm", "property": "core-level binding energy in X-ray photoemission", "of": {"line": "Mg 2p3/2"}, "method": {"name": "HSE06 without the valence electrons' spin–orbit coupling, with a core electron taken out of one atom in a supercell of 48 atoms, and the valence electrons relaxed (ΔSCF)", "program": "dft", "known_error": "In our tests without moments, this calculation in HSE06 missed 25 measured lines of B to Ti by 0.45 eV on average, mostly on the low side."}, "notes": ["The hole leaves the supercell charged. The DFT code adds 0.63 eV for its periodic images, with the electrons' permittivity of 3.5 to 4.1 that it gives in r²SCAN.", "Counted from the valence band's top, an energy tells as much of that top as of the atom's charge, and a spectrum that is counted from the Fermi level would lie higher.", "The energies are the calculation's own, with no measured line to set their scale. In the supercell, the DFT code's search for a lower state of the electrons was off. Satellites, vibrations and surfaces are left out.", "The remaining notes are on the crystal's structure and ground state.", "The gap in r²SCAN is typically 20 to 30% too narrow, by our tests."], "structure": {"cell": {"a": 3.936, "c": 4.935}, "sites": [["Mg", "2a", 0, 0, 0], ["C", "4f", 0.3882, 0.3882, 0]], "relaxed_in": "r²SCAN", "starting_structure": "a calculated one from the Materials Project"}, "values": {"binding_energy_from_the_valence_band_top_eV": 47.99, "counted_from": "the valence band's top"}, "ground_state": {"method": "r²SCAN", "program": "dft", "energy_above_hull_meV_per_atom": 310, "magnetic_order": "none"}, "notes_on_the_results": {"notes": ["The same calculation in plain r²SCAN gives 49.96 eV. Part of that difference is the core's own, and alike in all of the element's crystals."]}, "run_times": {"this_property": ["HSE06 single point (6 atoms, 64 k-points): 6 s on 16 vCPUs (AMD EPYC).", "r²SCAN DFPT permittivity and Born charges with their ground state (6 atoms, 256 k-points, further k-points of its own for the field's response): 10 s on 4 vCPUs (AMD EPYC).", "pydefect, image-charge correction: 2 s on 4 vCPUs (AMD EPYC).", "HSE06 ΔSCF core-level binding energy from a ground state and a spin-polarised core-hole run (48 atoms, 2×2×2 k-mesh): 5.7 min on 16 vCPUs (Intel Xeon).", "r²SCAN single point (6 atoms, 64 k-points): 4 s on 4 vCPUs (AMD EPYC).", "r²SCAN ΔSCF core-level binding energy from a ground state and a spin-polarised core-hole run (48 atoms, 2×2×2 k-mesh): 30 s on 16 vCPUs (AMD EPYC).", "Together these used 1.7 vCPU-hours."]}}